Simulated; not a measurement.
{"material": "amorphous Si₁₇Te₅₆Se₂₇", "family": "infrared chalcogenide glasses", "design": {"base": "Te", "second": "Se", "second_percent": 27, "third": "Si", "third_percent": 17, "fourth": null, "fourth_percent": 0}, "nominal_atomic_percent": {"Se": 27.0, "Si": 17.0, "Te": 56.0}, "method": "One cell of this glass, which learned potentials quenched from the melt and DFT then relaxed. One cell's values scatter about the glass's. The melts were cooled under a load, which was chosen to bring six trial glasses near their measured densities. So fast a quench leaves more disorder than a real glass has, and the composition may really crystallise or unmix. VASP then calculated the cells in r²SCAN+rVV10 at one k-point, without spin. A cell counts as relaxed if no force is over 0.15 eV/Å. A learned potential proposes how the ions follow a strain or a field, and directions in which it slides are pinned. That can leave one cell's modulus a fifth too high. The moduli are Voigt's averages, an upper bound. Neighbours are counted within 0.4 Å of the sum of their covalent radii but not across four-membered rings, and their means are over the atoms. The mean bond length averages each kind of bond's median. The formation energy is from the elements' crystals and molecules, whose runs had their own cutoff and k-meshes, with no correction. The electrons' responses are plain r²SCAN's. The spectrum is of independent electrons on a finer mesh, with the empty bands raised by HSE06's shift. Tauc's line is fitted where α is 100,000 to 400,000 per cm. The index is at 1550 nm, from that spectrum alone. The index leaves out the defects' absorption, below the Tauc gap or under 0.25 eV in r²SCAN. A nearly gapless cell's index can be a fifth from the others'.", "check_against_measurements": {"summary": "Against measurements on chalcogenide films and glasses, this method's mean error, and its root-mean-square error in a change, were: density 3% low and 4% (32 cases, and 1 with no value); Young's modulus 14% low and 20% (32 cases); index 7% high and 11% (18 cases); dielectric constant κ 4% high and 24% (8 cases, and 2 with no value); Tauc gap 22% low and 29% (27 cases). Over amorphous materials of all sorts, they were 1% high and 2% for 50 bond lengths, and 1% high and 13% for 53 coordination numbers. Between like materials the Tauc gap did no better than predicting no change. There were too few cases to judge dielectric constant κ. No formation energy or thermal conductivity was compared.", "properties": {"density": {"bar": "met", "least_change_taken_as_resolved": "10%"}, "Young's modulus": {"bar": "missed, with an error in a change of 20%, against a bar of 13% and 44% for predicting no change", "least_change_taken_as_resolved": "22%"}, "refractive index": {"bar": "missed, with an error in a change of 11%, against a bar of 3.5% and 22% for predicting no change", "least_change_taken_as_resolved": "13%"}, "mean bond length": {"bar": "missed, with an error in a change of 2.7% among films, against a bar of 2% and 22% for predicting no change", "least_change_taken_as_resolved": "4%"}, "mean coordination number": {"bar": "missed, with an error in a change of 13% (15% among films), against a bar of 10% and 69% for predicting no change", "least_change_taken_as_resolved": "17%"}}, "failed": {"Tauc gap, between like materials": "an error in a change of 29%, against a bar of 9% and 24% for predicting no change"}}, "atoms_in_the_cell": {"Se": 27, "Si": 17, "Te": 56}, "density_g_per_cm3": 4.583, "youngs_modulus_gpa": 13.497, "mean_coordination": 2.4, "mean_bond_length_angstrom": 2.542, "formation_energy_ev_per_atom": -0.09, "refractive_index": 3.236, "tauc_gap_ev": 1.016, "bulk_modulus_gpa": 11.932, "shear_modulus_gpa": 5.146, "hse06_gap_between_levels_at_gamma_ev": 1.022, "failures": ["It gave no response to a field. The electrons didn't reach self-consistency."], "structure_from_the_learned_potential": {"cubic_cell_side_angstrom": 15.077, "positions_angstrom": {"Se": [[5.724, 10.954, 14.877], [8.116, 6.875, 11.668], [4.403, 8.112, 1.435], [10.918, 6.69, 14.328], [9.83, 9.663, 9.401], [1.245, 7.26, 10.639], [3.29, 5.76, 13.583], [4.748, 11.351, 3.47], [7.63, 7.25, 0.28], [2.799, 14.365, 3.146], [3.011, 11.692, 10.148], [1.208, 11.395, 4.911], [1.302, 7.004, 7.204], [7.298, 9.688, 4.305], [2.072, 11.082, 1.258], [3.612, 9.158, 12.921], [3.57, 13.706, 6.823], [6.51, 11.041, 8.321], [2.906, 13.292, 13.624], [0.317, 13.327, 8.075], [2.994, 0.094, 10.267], [4.313, 8.841, 6.181], [9.226, 9.91, 13.019], [2.226, 6.64, 3.816], [7.698, 7.543, 7.348], [14.608, 6.593, 13.826], [5.663, 14.438, 0.936]], "Si": [[3.208, 7.222, 11.766], [5.12, 13.09, 14.273], [8.282, 9.71, 7.747], [1.418, 13.385, 6.05], [8.391, 9.069, 11.074], [14.765, 8.108, 12.105], [2.61, 12.129, 3.252], [0.393, 6.515, 5.167], [9.011, 7.698, 13.603], [6.373, 8.031, 5.521], [4.251, 10.414, 1.474], [12.671, 4.01, 3.705], [3.763, 13.393, 11.489], [9.589, 6.322, 1.115], [3.087, 7.758, 14.671], [2.481, 13.475, 8.801], [3.185, 6.909, 5.915]], "Te": [[11.57, 11.486, 2.866], [9.758, 9.916, 1.575], [12.269, 13.417, 14.064], [0.141, 10.458, 12.995], [5.927, 2.878, 9.845], [3.89, 3.184, 1.904], [4.809, 6.929, 9.841], [9.299, 13.477, 10.708], [12.714, 3.026, 0.104], [11.642, 13.934, 9.427], [0.461, 2.102, 15.011], [0.726, 8.023, 0.493], [12.227, 0.807, 12.747], [14.932, 0.397, 11.98], [14.385, 13.67, 0.761], [5.923, 1.715, 5.203], [7.932, 13.077, 1.295], [13.019, 0.89, 5.833], [12.139, 5.244, 7.285], [8.93, 3.335, 13.365], [0.557, 3.043, 11.829], [9.243, 10.784, 5.701], [9.315, 3.97, 1.924], [12.733, 1.642, 2.912], [13.503, 11.028, 0.916], [9.022, 0.682, 14.009], [10.156, 7.633, 3.145], [14.552, 4.15, 5.431], [3.658, 4.329, 9.309], [1.198, 4.095, 1.811], [6.221, 5.988, 4.115], [12.254, 8.029, 6.585], [4.69, 4.923, 6.34], [13.724, 8.053, 4.268], [6.014, 9.829, 10.545], [6.212, 13.545, 12.056], [12.728, 2.505, 9.118], [7.294, 14.49, 5.169], [4.933, 2.289, 12.521], [10.07, 5.478, 9.164], [13.234, 5.398, 1.709], [6.339, 4.145, 13.91], [13.858, 10.151, 9.204], [0.586, 0.076, 4.477], [12.774, 7.999, 10.591], [3.411, 1.27, 0.046], [9.352, 0.286, 1.7], [7.522, 3.266, 7.032], [0.313, 3.234, 9.036], [7.825, 14.187, 8.03], [11.927, 12.166, 7.209], [11.11, 14.07, 5.312], [9.358, 1.37, 7.733], [13.401, 11.874, 11.401], [11.797, 4.317, 11.017], [10.345, 4.579, 4.559]]}}, "structure_relaxed_by_dft": {"cubic_cell_side_angstrom": 15.233, "positions_angstrom": {"Se": [[5.8, 11.123, 14.668], [8.045, 6.823, 11.958], [4.403, 8.413, 1.313], [10.891, 6.649, 14.649], [9.879, 9.553, 9.723], [1.102, 7.169, 10.861], [3.297, 5.887, 13.819], [5.017, 11.602, 3.103], [7.596, 7.148, 0.418], [3.111, 14.675, 3.106], [3.216, 11.946, 9.996], [1.593, 11.598, 4.765], [1.354, 7.129, 7.236], [7.296, 10.218, 4.842], [2.205, 11.559, 1.026], [3.49, 9.244, 12.923], [3.747, 14.02, 6.706], [6.623, 11.104, 8.575], [3.058, 13.429, 13.463], [0.487, 13.446, 7.894], [3.069, 0.185, 10.132], [4.352, 9.013, 6.175], [9.238, 9.821, 13.312], [2.183, 6.853, 3.83], [7.678, 7.619, 7.551], [14.75, 6.634, 14.133], [5.831, 14.67, 0.647]], "Si": [[3.116, 7.217, 11.925], [5.273, 13.3, 14.144], [8.376, 9.744, 8.033], [1.638, 13.598, 5.9], [8.382, 9.017, 11.356], [14.815, 8.089, 12.348], [2.884, 12.436, 3.067], [0.381, 6.624, 5.228], [8.969, 7.615, 13.896], [6.485, 8.272, 5.69], [4.333, 10.701, 1.146], [12.765, 4.072, 3.892], [3.908, 13.668, 11.345], [9.58, 6.358, 1.312], [3.049, 7.941, 14.766], [2.627, 13.715, 8.663], [3.217, 7.076, 5.892]], "Te": [[11.009, 11.884, 2.966], [9.615, 9.983, 1.56], [12.844, 13.325, 14.114], [15.099, 10.398, 13.344], [6.047, 2.861, 9.785], [3.765, 3.097, 1.787], [4.712, 6.877, 9.971], [9.453, 13.494, 10.665], [12.797, 3.115, 0.278], [11.868, 14.008, 9.518], [0.326, 2.24, 15.184], [0.716, 8.173, 0.543], [12.556, 0.556, 12.912], [0.145, 0.465, 12.292], [14.276, 13.978, 1.247], [6.043, 1.793, 5.381], [8.048, 13.364, 1.245], [13.415, 0.828, 5.839], [12.128, 5.165, 7.451], [8.71, 2.919, 12.815], [0.546, 3.16, 12.012], [9.558, 10.727, 6.045], [9.393, 4.009, 2.16], [12.875, 1.695, 3.065], [13.688, 11.552, 2.341], [9.411, 0.306, 13.54], [10.015, 7.835, 3.311], [14.673, 4.266, 5.603], [3.741, 4.268, 9.328], [1.165, 4.193, 1.817], [6.415, 6.252, 4.194], [12.622, 7.907, 6.959], [4.778, 5.095, 6.19], [13.642, 7.973, 4.398], [6.051, 9.871, 10.741], [6.339, 13.95, 11.946], [12.877, 2.318, 9.455], [7.534, 14.775, 5.131], [4.299, 2.637, 12.715], [9.995, 5.381, 9.267], [13.243, 5.461, 1.851], [6.446, 3.604, 14.151], [13.953, 9.997, 9.368], [0.767, 0.101, 4.279], [12.768, 7.973, 10.872], [3.29, 1.257, 15.035], [9.648, 0.334, 1.097], [7.555, 3.26, 7.288], [0.233, 3.309, 9.231], [7.983, 14.291, 7.938], [12.22, 12.293, 7.322], [11.412, 14.193, 5.417], [9.483, 1.363, 8.012], [13.839, 11.961, 11.353], [11.637, 4.107, 11.14], [10.43, 4.644, 4.782]]}}, "run_times": ["melt and quench on a learned NEP in LAMMPS, and an anneal on PET-MAD-S 1.6, 6 runs (100 atoms): 950 to 992 s each on 4 vCPUs (AMD EPYC, Intel Xeon).", "r²SCAN+rVV10 relaxation in VASP, 6 runs (100 atoms): 399 to 1,802 s each on 16 vCPUs (AMD EPYC, Intel Xeon).", "r²SCAN response to a field in VASP (100 atoms): 7,411 s on 16 vCPUs (AMD EPYC).", "r²SCAN+rVV10 force constants in VASP (100 atoms): 712 s on 16 vCPUs (AMD EPYC).", "r²SCAN+rVV10 elastic constants in VASP, 6 runs (100 atoms): 822 to 1,998 s each on 16 vCPUs (AMD EPYC, Intel Xeon).", "HSE06 levels in VASP, 4 runs (100 atoms): 154 to 464 s each on 16 vCPUs (AMD EPYC, Intel Xeon).", "r²SCAN optical spectrum in VASP, 4 runs (100 atoms): 406 to 1,282 s each on 16 vCPUs (AMD EPYC).", "r²SCAN response to a field in VASP, with no result, 3 runs: 55 to 5,116 s each on 16 vCPUs (AMD EPYC)."]}